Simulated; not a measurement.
{"formula": "AgCu2PS4", "space_group": "Pmn2_1", "property": "Seebeck coefficient against doping and temperature", "of": {"carriers": "electrons"}, "method": {"name": "Boltzmann equation at a constant relaxation time, on r²SCAN's bands with spin–orbit coupling", "program": "The DFT code and BoltzTraP2 26.3.1", "known_error": "In our only tests with gaps over 1 eV in r²SCAN, on three oxides and TiCoSb, whose gaps reach 2.2 eV, it fell short of all 14 measured coefficients, typically by a third."}, "notes": ["BoltzTraP2 interpolated the bands from 102 k-points that symmetry leaves distinct, and misses further points near the edges by about 2 meV.", "Each mass is that of one parabolic band with as many electrons and the same conductivity or Seebeck coefficient.", "The values without an axis are for grains of all orientations side by side.", "While one sign of carrier conducts, the coefficient depends on how the relaxation time changes with energy, and not on its length. The second set of values has scattering in proportion to the density of states, which in doped crystals missed measurements by more, nearly always falling short, and sometimes had the wrong sign.", "Doping only moves the Fermi level in the static crystal's bands, which is crude at 10²¹ per cm³. Phonon drag and polarons are left out, and whether the crystal can be so doped or so heated isn't calculated.", "The remaining notes are on the crystal's structure and ground state.", "r²SCAN puts Cu's and Ag's filled d levels too high, so such a compound's gap is typically 0.6 to 1.1 eV too narrow, and can close."], "structure": {"cell": {"a": 7.633, "b": 6.267, "c": 6.176}, "sites": [["Ag", "2a", 0, 0.1486, 0], ["Cu", "4b", 0.2486, 0.3187, 0.5009], ["P", "2a", 0, 0.8129, 0.5085], ["S", "2a", 0, 0.1343, 0.5937], ["S", "2a", 0, 0.779, 0.174], ["S", "4b", 0.2204, 0.6622, 0.6333]], "relaxed_in": "r²SCAN", "starting_structure": "a calculated one from the Materials Project"}, "values": {"net_doping_per_cm3": [1e+18, 1e+19, 1e+20, 1e+21], "seebeck_coefficient_microvolt_per_K": {"300 K": [-327, -154, -109, -61], "600 K": [-520, -334, -206, -108], "900 K": [-655, -460, -282, -137]}, "seebeck_coefficient_with_scattering_by_density_of_states_microvolt_per_K": {"300 K": [-266, -95, 36, 20], "600 K": [-393, -202, -40, 61], "900 K": [-497, -300, -115, 33]}, "seebeck_coefficient_by_axis_microvolt_per_K": {"a": {"300 K": [-331, -159, -122, -68], "600 K": [-537, -351, -221, -113], "900 K": [-670, -474, -294, -140]}, "b": {"300 K": [-324, -148, -73, -45], "600 K": [-484, -296, -160, -90], "900 K": [-614, -419, -244, -120]}, "c": {"300 K": [-326, -153, -123, -59], "600 K": [-529, -344, -217, -110], "900 K": [-665, -469, -290, -140]}}, "conductivity_over_relaxation_time_1e18_per_ohm_m_s": {"300 K": [0.097, 0.91, 5.3, 24], "600 K": [0.054, 0.51, 3.7, 21], "900 K": [0.029, 0.29, 2.5, 17]}, "conductivity_over_relaxation_time_by_axis_1e18_per_ohm_m_s": {"a": {"300 K": [0.1, 0.99, 6.4, 34], "600 K": [0.063, 0.6, 4.7, 29], "900 K": [0.037, 0.36, 3.3, 23]}, "b": {"300 K": [0.091, 0.84, 4.2, 11], "600 K": [0.044, 0.41, 2.6, 10], "900 K": [0.02, 0.19, 1.6, 8.5]}, "c": {"300 K": [0.097, 0.89, 5.4, 28], "600 K": [0.055, 0.52, 3.9, 23], "900 K": [0.031, 0.31, 2.8, 19]}}, "undoped_seebeck_coefficient_microvolt_per_K": {"900 K": -236}, "undoped_seebeck_coefficient_with_scattering_by_density_of_states_microvolt_per_K": {"900 K": -665}, "undoped_seebeck_coefficient_by_axis_microvolt_per_K": {"a": {"900 K": -193}, "b": {"900 K": -93}, "c": {"900 K": -409}}, "undoped_conductivity_over_relaxation_time_1e18_per_ohm_m_s": {"900 K": 0.00036}, "undoped_conductivity_over_relaxation_time_by_axis_1e18_per_ohm_m_s": {"a": {"900 K": 0.00047}, "b": {"900 K": 0.00027}, "c": {"900 K": 0.00034}}, "undoped_carriers_of_each_sign_per_cm3": {"900 K": 7600000000000000.0}, "fermi_level_above_the_conduction_band_bottom_eV": {"300 K": [-0.03, 0.05, 0.17, 0.29], "600 K": [-0.16, -0.03, 0.1, 0.26], "900 K": [-0.35, -0.17, 0.02, 0.22]}, "conductivity_mass_in_electron_masses": {"300 K": [0.29, 0.31, 0.53, 1.2], "600 K": [0.52, 0.55, 0.75, 1.4], "900 K": [0.97, 0.98, 1.1, 1.7]}, "seebeck_mass_in_electron_masses": {"300 K": [0.27, 0.29, 0.86, 2.1], "600 K": [0.61, 0.67, 1.1, 2.0], "900 K": [1.2, 1.2, 1.4, 1.8]}, "highest_power_factor_over_relaxation_time_1e10_W_per_m_K2_s": {"300 K": 12, "600 K": 26, "900 K": 33}, "doping_at_that_power_factor_per_cm3": {"300 K": 4e+20, "600 K": 6e+20, "900 K": 7e+20}, "seebeck_coefficient_at_that_power_factor_microvolt_per_K": {"300 K": -93, "600 K": -133, "900 K": -161}, "with_a_coefficient_of_at_least_100_microvolt_per_K": {"highest_power_factor_over_relaxation_time_1e10_W_per_m_K2_s": {"300 K": 12}, "doping_at_that_power_factor_per_cm3": {"300 K": 3e+20}, "seebeck_coefficient_at_that_power_factor_microvolt_per_K": {"300 K": -101}}, "gap_of_these_bands_eV": 1.52}, "ground_state": {"method": "r²SCAN", "program": "dft", "energy_above_hull_meV_per_atom": 0, "magnetic_order": "none"}, "notes_on_the_results": {"notes": ["The bands have a gap of 1.52 eV, against a gap of 1.52 eV without spin–orbit coupling.", "Within 0.3 eV of their bottom, the conduction bands have minima at Γ (one valley), at a point near k = (0, 0, 0.35) (2 valleys, 0.19 eV higher), at a point near k = (0, 0.37, 0.3) (4 valleys, 0.20 eV higher) and at the zone-boundary point k = (0, 0, 0.5) (one valley, with one spin, 0.28 eV higher). Here k is in the reciprocal axes of the conventional cell. Valleys with a barrier of under 15 meV between them count as one. Where the coupling parts the spins, a valley that is named for a point may lie beside it.", "The undoped values hang on the gap, and the coefficient above all on the assumption that electrons and holes have the same relaxation time. At 900 K they hold only for a perfect crystal, since a real one's defects can outnumber so few carriers. At 300 and 600 K the gap is too wide for the sums to give them.", "The highest power factor is sought among the dopings of 10¹⁷ to 10²¹ per cm³ that give the coefficient the carriers' own sign, and leave the Fermi level within 0.5 eV of the gap. At 300 K its coefficient is under 100 μV/K in size, so the carriers' own conduction of heat would leave a poor thermoelectric."]}, "run_times": {"this_property": ["r²SCAN+SOC single point with band energies, 3 runs (16 atoms, 36 k-points): from 46 s (bands at 26 k-points) to 2.1 min (bands at 76 k-points) on 16 vCPUs (AMD EPYC), summing to 5.0 min.", "BoltzTraP2, band interpolation and Boltzmann transport (16 atoms, 26 bands, 102 irreducible k-points): 9 s on 4 vCPUs (AMD EPYC).", "BoltzTraP2, band interpolation and search for valleys (16 atoms, 26 bands, 102 irreducible k-points): 4 s on 4 vCPUs (AMD EPYC).", "Together these used 81 vCPU-minutes."]}}